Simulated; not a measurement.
{"material": "amorphous SiO₂/largely crystalline HfO₂ with an oxide layer of 75% Sc and 25% Mg", "family": "dipole layers between amorphous silica and largely crystalline hafnia", "design": {"dopant": "Mg", "codopant": "Sc", "share": 75}, "added_cations_1e14_per_cm2": {"Mg": 1.81, "Sc": 5.44}, "method": "Learned potentials made this structure. NEP89 quenched the two films, and PET-MAD relaxed them, and then, with every mass set to 25 u, melted the middle of the stack at 5000 K, held it at 3200 K for 4.5 ps, cooled it to 1400 K in 9 ps and then to 100 K, and relaxed it. r²SCAN at 500 eV (PAW, Γ point, dipole correction) then relaxed it for up to 12 steps, towards 0.12 eV/Å. Atoms tagged 0 stayed where the potentials put them, and those tagged 2 moved as one body. The undoped stacks' and crystalline oxides' values were calculated beforehand in the DFT code, with the same PAW files. A threshold shift is the vacuum step of a blank, which is the same stack with a layer of HfO₂, less this stack's.", "check_against_measurements": "This method missed its check: for six elements, differences between mean shifts were 0.32 V off, where 0.25 was allowed and predicting no change gives 0.44. That supports a large change's direction, and not its size. The other quantities are unchecked. Measured with Sc alone, in other stacks: −0.05 V for a whole film of its oxide, with fixed charge taken out (Adachi et al., ECS Transactions 11(4), 157, 2007).", "limits": "There is no silicon channel, gate metal or fixed charge, and the layer was put at the interface by hand. The potentials have no explicit long-range electrostatics. PET-MAD's energies favour large dipoles more than r²SCAN's do, so it probably exaggerates differences between layers. The slab's free faces can set its gap. The melt's height is fixed by an assumed volume for each oxide, which the added thickness mostly repeats.", "note": "This is one small glass. Its step scatters from glass to glass by 0.6 to 1.2 V, depending on the layer, so only the mean of many is a prediction. A state's shares are as the DFT code divides it among the atoms, and another division would give other shares.", "zero_of_the_shifts": "The blank only adds HfO₂ to HfO₂, which should shift nothing, yet its vacuum step lies 0.26 ± 0.05 V from that of the stack with no layer, for an unknown cause. So the zero of these shifts is unsure by about that much, and those from the blank were mostly more negative than the measured ones. This layer's mean shift is negative from the blank and positive from the stack with no layer, so the calculation doesn't show which way it moves a threshold.", "threshold_shift_of_all_cells_V": {"mean": -0.183, "standard_error": 0.07, "cells": 128, "mean_from_the_stack_with_no_layer": 0.082}, "r2SCAN": {"vacuum_step_hafnia_less_silica_eV": -1.771, "slab_gap_eV": 3.872, "highest_filled_state_shares": {"O": 0.92, "Si": 0.01, "Hf": 0.05, "Sc": 0.01, "Mg": 0.0}, "lowest_empty_state_shares": {"O": 0.38, "Si": 0.0, "Hf": 0.57, "Sc": 0.05, "Mg": 0.0}, "threshold_shift_V": 0.626, "largest_force_left_eV_per_angstrom": 0.063, "dopants": {"Mg": {"effective_coordination_number": 3.86, "oxygen_bond_angstrom": 1.976, "share_of_its_oxygens_on_Si": 0.83, "share_of_its_oxygens_on_Hf": 0.17}, "Sc": {"effective_coordination_number": 4.72, "oxygen_bond_angstrom": 2.106, "share_of_its_oxygens_on_Si": 0.65, "share_of_its_oxygens_on_Hf": 0.54}}, "Si_O_Si_bridges": 36, "oxygens_on_one_Si": 24, "O_O_bonds": 0}, "structure_from_the_learned_potentials": {"cell_angstrom": [10.5, 10.5, 28.0], "elements": "O O O O O O O O O Si O O Si Si O Si Si Si O O O O O O O Si O O O O O Si O O O O O O O O O O Si Si Si O Si O O O Si O O O Si Si O O Si Si Si O Si O Si Si O O Si O Si Si O Hf O O Hf Hf Hf O O Hf Hf O O O O Hf O O O O Hf Hf Hf Hf Hf O O O O Hf Hf O O O Hf O Hf O O O Hf Hf O O Hf O O Hf O Hf O O O Hf Hf O O O O O O Hf O O O O O O O O O O O O Sc O O O O O O Mg O Sc Sc Mg Sc Sc Sc O O", "tags": "0110111011010100010100100010011100100001110011011111110100010000010011112111221212211112112211111122211222221222112122222212122111112212221211111111111111111111111", "positions_angstrom": [[2.528, 2.356, 7.694], [6.459, 7.245, 13.295], [8.244, 1.632, 12.783], [9.384, 2.866, 5.421], [4.996, 4.694, 13.657], [2.521, 2.288, 12.443], [9.172, 8.677, 13.633], [5.701, 1.542, 8.079], [4.093, 2.248, 10.162], [1.513, 7.83, 9.809], [9.777, 0.232, 5.691], [0.616, 6.643, 10.438], [1.121, 2.605, 8.468], [3.646, 9.284, 11.04], [4.651, 5.591, 5.151], [5.046, 5.304, 8.306], [5.757, 1.38, 6.466], [9.876, 9.993, 9.685], [10.267, 6.33, 7.507], [9.724, 5.769, 14.495], [6.161, 8.542, 7.809], [0.676, 4.146, 8.311], [6.782, 7.634, 10.274], [8.3, 8.687, 6.139], [2.06, 7.514, 8.292], [2.782, 2.344, 6.075], [0.402, 0.349, 12.89], [6.246, 7.569, 5.366], [6.214, 5.723, 7.274], [9.787, 1.009, 10.233], [0.85, 9.296, 9.764], [9.908, 5.752, 11.063], [2.756, 3.814, 5.387], [6.211, 10.37, 5.992], [6.593, 1.739, 10.61], [10.495, 1.789, 7.626], [9.468, 9.701, 8.145], [2.093, 6.323, 5.982], [4.251, 1.66, 5.853], [2.749, 7.971, 10.823], [1.466, 2.313, 10.049], [4.779, 9.258, 9.904], [6.706, 8.83, 6.312], [8.045, 3.649, 6.008], [5.638, 6.083, 14.215], [10.224, 3.124, 14.108], [3.29, 5.213, 5.97], [3.647, 2.59, 15.164], [10.438, 4.51, 12.035], [4.734, 6.656, 9.131], [10.392, 9.698, 13.967], [5.619, 3.997, 9.143], [1.341, 9.01, 14.284], [8.983, 9.155, 10.689], [1.117, 7.121, 7.021], [0.107, 4.686, 13.716], [1.428, 1.684, 5.426], [7.371, 4.934, 5.179], [9.78, 4.975, 8.273], [2.775, 1.803, 10.924], [6.162, 5.963, 5.668], [6.855, 2.518, 6.031], [9.676, 9.382, 6.575], [8.59, 4.231, 7.447], [10.389, 1.69, 5.995], [5.643, 8.015, 9.247], [3.717, 4.89, 7.5], [0.492, 8.458, 6.329], [3.258, 3.384, 16.526], [9.198, 5.09, 9.764], [5.563, 2.381, 9.49], [6.763, 1.099, 12.166], [3.572, 9.196, 22.849], [7.794, 8.21, 11.839], [2.45, 8.023, 17.093], [6.911, 5.75, 15.22], [1.823, 2.795, 22.418], [1.823, 8.044, 22.416], [0.056, 4.238, 17.564], [7.074, 6.755, 22.785], [4.062, 2.869, 17.854], [3.572, 5.38, 21.318], [5.323, 8.044, 22.417], [1.698, 0.164, 17.177], [3.827, 9.957, 15.117], [7.021, 2.851, 18.407], [7.215, 5.6, 19.254], [0.076, 0.131, 21.318], [9.055, 8.082, 16.759], [8.876, 6.537, 11.948], [0.07, 3.946, 22.842], [5.321, 9.511, 21.029], [1.682, 1.557, 18.677], [5.383, 1.64, 18.727], [5.462, 6.662, 18.704], [10.344, 9.638, 17.267], [7.184, 4.331, 16.89], [7.228, 8.038, 18.738], [0.074, 6.756, 22.785], [3.574, 1.506, 22.791], [1.823, 4.26, 21.027], [6.885, 9.462, 17.374], [3.587, 9.742, 17.069], [8.825, 9.515, 21.025], [1.825, 1.533, 20.837], [8.826, 6.786, 20.831], [8.823, 2.793, 22.411], [0.074, 9.198, 22.843], [8.743, 1.717, 18.703], [7.07, 3.944, 22.838], [5.319, 1.532, 20.831], [7.074, 1.505, 22.782], [8.874, 6.9, 18.657], [1.743, 6.844, 18.613], [5.323, 6.783, 20.833], [6.813, 8.884, 15.503], [5.321, 2.794, 22.412], [8.822, 4.263, 21.024], [8.828, 1.535, 20.829], [0.072, 5.38, 21.316], [1.825, 6.782, 20.833], [7.073, 0.128, 21.316], [0.034, 0.347, 19.074], [3.573, 3.947, 22.844], [4.98, 8.439, 17.784], [7.072, 5.38, 21.316], [3.573, 0.129, 21.322], [0.086, 5.558, 19.201], [5.41, 0.404, 17.162], [5.576, 5.293, 17.341], [3.537, 5.999, 19.166], [3.511, 0.467, 19.087], [1.826, 9.508, 21.025], [8.824, 8.046, 22.413], [7.032, 0.397, 19.24], [3.572, 6.755, 22.788], [0.073, 1.505, 22.788], [5.32, 4.261, 21.022], [0.129, 8.156, 18.723], [7.073, 9.196, 22.842], [8.612, 0.183, 17.378], [8.863, 5.416, 17.218], [1.68, 5.078, 13.983], [9.24, 2.793, 16.889], [4.423, 7.086, 14.726], [6.735, 9.947, 12.383], [8.414, 7.205, 14.968], [3.991, 9.281, 12.62], [1.186, 5.81, 16.966], [9.959, 0.077, 15.3], [0.052, 2.852, 19.056], [7.102, 2.909, 15.446], [5.531, 1.58, 13.054], [3.123, 3.806, 13.607], [1.722, 3.017, 17.102], [2.502, 6.47, 15.446], [10.091, 1.918, 11.912], [5.504, 2.865, 14.401], [2.59, 10.468, 13.553], [5.407, 8.97, 14.067], [8.866, 1.971, 14.999], [3.389, 4.916, 16.112], [2.772, 0.171, 11.049]]}, "structure_after_r2SCAN": {"cell_angstrom": [10.5, 10.5, 28.0], "elements": "O O O O O O O O O Si O O Si Si O Si Si Si O O O O O O O Si O O O O O Si O O O O O O O O O O Si Si Si O Si O O O Si O O O Si Si O O Si Si Si O Si O Si Si O O Si O Si Si O Hf O O Hf Hf Hf O O Hf Hf O O O O Hf O O O O Hf Hf Hf Hf Hf O O O O Hf Hf O O O Hf O Hf O O O Hf Hf O O Hf O O Hf O Hf O O O Hf Hf O O O O O O Hf O O O O O O O O O O O O Sc O O O O O O Mg O Sc Sc Mg Sc Sc Sc O O", "tags": "0110111011010100010100100010011100100001110011011111110100010000010011112111221212211112112211111122211222221222112122222212122111112212221211111111111111111111111", "positions_angstrom": [[2.528, 2.356, 7.694], [6.303, 7.552, 13.007], [8.323, 1.764, 12.738], [9.384, 2.866, 5.421], [4.992, 5.012, 13.457], [2.632, 2.329, 12.404], [9.287, 8.724, 13.598], [5.701, 1.542, 8.079], [4.144, 2.332, 10.135], [1.506, 7.907, 9.781], [9.777, 0.232, 5.691], [0.554, 6.776, 10.429], [1.121, 2.605, 8.468], [3.652, 9.343, 10.956], [4.651, 5.591, 5.151], [5.046, 5.304, 8.306], [5.757, 1.38, 6.466], [9.936, 10.06, 9.65], [10.267, 6.33, 7.507], [9.788, 5.709, 14.552], [6.161, 8.542, 7.809], [0.676, 4.146, 8.311], [6.921, 7.687, 10.169], [8.3, 8.687, 6.139], [2.06, 7.514, 8.292], [2.782, 2.344, 6.075], [0.51, 0.35, 12.7], [6.246, 7.569, 5.366], [6.214, 5.723, 7.274], [9.801, 1.087, 10.164], [0.932, 9.408, 9.657], [9.873, 5.842, 11.039], [2.756, 3.814, 5.387], [6.211, 10.37, 5.992], [6.671, 1.847, 10.564], [10.495, 1.789, 7.626], [9.468, 9.701, 8.145], [2.093, 6.323, 5.982], [4.251, 1.66, 5.853], [2.732, 8.036, 10.814], [1.485, 2.379, 10.059], [4.82, 9.245, 9.877], [6.706, 8.83, 6.312], [8.045, 3.649, 6.008], [5.591, 6.428, 13.988], [10.376, 3.157, 13.974], [3.29, 5.213, 5.97], [3.749, 3.128, 15.066], [10.464, 4.602, 11.967], [4.772, 6.64, 9.176], [10.524, 9.749, 13.832], [5.667, 4.027, 9.124], [1.457, 9.005, 14.134], [9.149, 9.201, 10.72], [1.117, 7.121, 7.021], [0.187, 4.743, 13.632], [1.428, 1.684, 5.426], [7.371, 4.934, 5.179], [9.78, 4.975, 8.273], [2.826, 1.868, 10.862], [6.162, 5.963, 5.668], [6.855, 2.518, 6.031], [9.676, 9.382, 6.575], [8.59, 4.231, 7.447], [10.389, 1.69, 5.995], [5.685, 8.001, 9.237], [3.717, 4.89, 7.5], [0.492, 8.458, 6.329], [3.241, 3.982, 16.337], [9.186, 5.143, 9.752], [5.611, 2.426, 9.454], [6.854, 1.237, 12.111], [3.62, 9.784, 22.563], [7.834, 8.296, 11.769], [2.413, 8.679, 16.938], [6.925, 6.128, 14.941], [1.871, 3.383, 22.133], [1.871, 8.632, 22.13], [0.044, 4.874, 17.194], [7.122, 7.343, 22.499], [3.81, 3.313, 17.761], [3.62, 5.968, 21.032], [5.371, 8.631, 22.131], [1.771, 0.809, 16.932], [3.86, 10.387, 14.907], [7.017, 3.381, 18.143], [7.266, 6.174, 18.998], [0.124, 0.718, 21.032], [9.066, 8.667, 16.64], [8.842, 6.578, 11.978], [0.118, 4.533, 22.556], [5.37, 10.098, 20.743], [1.788, 2.231, 18.363], [5.421, 2.164, 18.452], [5.493, 7.15, 18.389], [10.472, 10.186, 17.101], [7.254, 4.754, 16.553], [7.23, 8.606, 18.519], [0.122, 7.344, 22.499], [3.622, 2.093, 22.505], [1.871, 4.847, 20.741], [6.975, 9.976, 17.099], [3.651, 10.292, 16.868], [8.873, 10.102, 20.739], [1.873, 2.121, 20.551], [8.874, 7.373, 20.545], [8.871, 3.381, 22.126], [0.122, 9.785, 22.557], [8.804, 2.296, 18.418], [7.118, 4.532, 22.552], [5.368, 2.119, 20.545], [7.122, 2.092, 22.496], [8.886, 7.489, 18.431], [1.764, 7.409, 18.345], [5.371, 7.37, 20.548], [6.896, 9.273, 15.287], [5.369, 3.382, 22.126], [8.87, 4.85, 20.738], [8.876, 2.122, 20.543], [0.12, 5.967, 21.031], [1.873, 7.369, 20.548], [7.121, 0.716, 21.03], [0.045, 0.944, 18.794], [3.621, 4.534, 22.559], [5.043, 8.926, 17.44], [7.12, 5.967, 21.031], [3.621, 0.716, 21.036], [0.107, 6.108, 18.893], [5.487, 0.944, 16.887], [5.64, 5.671, 17.129], [3.573, 6.554, 18.889], [3.589, 0.954, 18.841], [1.874, 10.096, 20.739], [8.872, 8.634, 22.127], [7.109, 0.944, 18.945], [3.621, 7.342, 22.503], [0.121, 2.092, 22.503], [5.368, 4.848, 20.736], [0.176, 8.725, 18.56], [7.121, 9.783, 22.556], [8.677, 0.867, 16.945], [8.798, 6.083, 16.9], [1.724, 5.286, 13.809], [9.177, 3.45, 16.639], [4.43, 7.453, 14.566], [6.833, 10.096, 12.262], [8.614, 7.362, 15.013], [4.004, 9.443, 12.517], [1.116, 6.503, 16.637], [10.168, 0.252, 15.085], [0.102, 3.444, 18.709], [7.149, 3.242, 15.201], [5.629, 1.695, 13.026], [3.164, 4.059, 13.375], [1.651, 3.637, 16.726], [2.464, 6.995, 15.116], [10.156, 1.989, 11.846], [5.545, 3.163, 14.197], [2.628, 10.667, 13.363], [5.49, 9.332, 13.89], [8.88, 2.185, 14.946], [3.36, 5.525, 16.026], [2.804, 0.246, 10.9]]}, "run_times": ["melt and quench of 2 cells with the learned potential PET-MAD, 64 runs (163 atoms): 2,967 to 6,470 s each on 4 vCPUs (AMD EPYC, Intel Xeon).", "r²SCAN relaxation, 128 runs (163 atoms): 99 to 826 s each on 16 vCPUs (AMD EPYC, Intel Xeon).", "HSE06 single point, 4 runs (163 atoms): 669 to 952 s each on 16 vCPUs (Intel Xeon)."]}